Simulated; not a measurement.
{"formula": "SrPd4In8", "space_group": "I4/mmm", "property": "electric field gradients and quadrupole couplings", "method": {"name": "r²SCAN", "program": "our DFT code", "known_error": "In our tests on 74 crystals, 83 quadrupole couplings of various elements lay typically 10% from the measured ones, and within 25% four times in five, though small ones can be far off."}, "notes": ["The gradients are for atoms at rest. Vzz is the tensor's principal value of largest size. A coupling is the size of eQVzz/h, for the isotope's tabulated quadrupole moment Q (Stone, IAEA, INDC(NDS)-0833, 2021). A site's number counts its element's sites in the structure's order.", "Spin–orbit coupling is left out, which can move the gradients at and beside In. In our tests it moved some heavy elements' by next to nothing, and Bi's in Bi₂Se₃ by over half.", "The gradient at Pd is what is left of large parts that cancel. In our repeats of gradients over 0.3 × 10²¹ V/m² that passed our other checks, our DFT code's and VASP's sizes differed by over a quarter at 3 of 36 sites of Pd and 12 of 55 of Pt."], "caution": "Some of these results are doubtful; see the notes after them.", "values": {"sites": {"Sr": {"Vzz_1e21_V_per_m2": 2.56, "asymmetry": 0.0, "isotope": "87Sr", "quadrupole_coupling_size_MHz": 18.9, "highest_NQR_line_MHz": 3.15}, "Pd": {"Vzz_1e21_V_per_m2": -4.07, "asymmetry": 0.02, "isotope": "105Pd", "quadrupole_coupling_size_MHz": 65.0, "highest_NQR_line_MHz": 19.5}, "In1": {"Vzz_1e21_V_per_m2": 9.13, "asymmetry": 0.11, "Vzz_axis": "along c", "isotope": "115In", "quadrupole_coupling_size_MHz": 170, "highest_NQR_line_MHz": 28.4}, "In2": {"Vzz_1e21_V_per_m2": 9.19, "asymmetry": 0.58, "Vzz_axis": "at right angles to c", "isotope": "115In", "quadrupole_coupling_size_MHz": 171, "highest_NQR_line_MHz": 27.8}}}, "structure": {"cell": {"a": 9.656, "c": 5.802}, "sites": [["Sr", "2a", 0, 0, 0], ["Pd", "8f", 0.25, 0.25, 0.25], ["In", "8i", 0.3415, 0, 0], ["In", "8j", 0.2773, 0.5, 0]], "relaxed_in": "r²SCAN", "starting_structure": "a calculated one from the Alexandria database"}, "ground_state": {"method": "r²SCAN", "program": "our DFT code", "energy_above_hull_meV_per_atom": 66, "magnetic_order": "none"}, "notes_on_the_results": {"notes": ["By Löwdin's projections, In1's p orbital along the axis of Vzz holds 0.58 electrons, and the two across it 0.73 each on average; In2's p orbital along the axis of Vzz holds 0.63 electrons, and the two across it 0.75 each on average. These counts move charge from anions to cations, so they compare only between sites with like neighbours, and to about 0.03 electron. In our tests an imbalance of under 0.2 electron followed the gradient poorly.", "At Sr and Pd, a coarser mesh of k-points may change the gradient by up to a quarter, or by 0.04 × 10²¹ V/m² where it is small."]}, "run_times": {"this_property": ["Our DFT code, r²SCAN single point with electric field gradients (13 atoms, 768 k-points): 14 s on 16 vCPUs (AMD EPYC).", "Our DFT code, r²SCAN single point with electric field gradients (13 atoms, 320 k-points): 19 s on 4 vCPUs (Intel Xeon).", "Our DFT code, r²SCAN single point (13 atoms, 320 k-points): 27 s on 4 vCPUs (AMD EPYC).", "Together these used 6.8 vCPU-minutes."]}}